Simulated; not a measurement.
{"formula": "TiTaWRh", "space_group": "F-43m", "property": "plasma frequency and Fermi velocity", "method": {"name": "r²SCAN", "program": "The DFT code and BoltzTraP2 26.3.1", "known_error": "In our tests on 28 metals, its plasma frequencies missed the measured ones by 13% in the median and were mostly too high, most of all in the magnets Fe and FeSn, at 1.7 and 2.6 times the measured."}, "notes": ["BoltzTraP2 interpolated the bands from 4960 irreducible k-points. The sums over the Fermi surface are at 300 K, without spin–orbit coupling. The plasma frequency is Drude's, unscreened. All electrons are taken to have one mean free path λ, which isn't calculated. Correlations that make electrons heavier are left out."], "values": {"plasma_frequency_eV": 3.18, "rms_fermi_velocity_1e5_m_per_s": 4.47, "resistivity_times_mean_free_path_1e-16_ohm_m2": 23.3}, "structure": {"cell": {"a": 6.315}, "sites": [["Ti", "4a", 0, 0, 0], ["Ta", "4b", 0.5, 0.5, 0.5], ["W", "4c", 0.25, 0.25, 0.25], ["Rh", "4d", 0.75, 0.75, 0.75]], "relaxed_in": "r²SCAN", "starting_structure": "a calculated one from the Alexandria database"}, "ground_state": {"method": "r²SCAN", "program": "dft", "energy_above_hull_meV_per_atom": 72, "magnetic_order": "none"}, "notes_on_the_results": {"notes": ["On their own k-mesh, these sums have 0.30 states per eV and atom at the Fermi level."]}, "run_times": {"this_property": ["r²SCAN single point with band energies, 9 runs (4 atoms, 9×9×9 k-mesh): from 6 s (bands at 286 k-points) to 33 s (bands at 320 k-points) on 4 vCPUs, summing to 3.5 min.", "r²SCAN single point with band energies, 3 runs (4 atoms, 9×9×9 k-mesh): from 6 s (bands at 1,771 k-points) to 25 s (bands at 2,480 k-points) on 16 vCPUs, summing to 54 s.", "BoltzTraP2, band interpolation and Boltzmann transport, 5 runs (4 atoms, 4 bands): from 5 s (56 irreducible k-points) to 53 s (1,771 irreducible k-points) on 4 vCPUs (AMD EPYC), summing to 81 s.", "BoltzTraP2, band interpolation and Boltzmann transport (4 atoms, 4 bands, 4,960 irreducible k-points): 5.0 min on 32 vCPUs (AMD EPYC).", "Together these used 3.2 vCPU-hours."]}}